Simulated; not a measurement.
{"formula": "TaNbRh2", "space_group": "P4/mmm", "property": "Bader charges", "method": {"name": "r²SCAN, with Bader's analysis of the density", "program": "our DFT code", "known_error": "In our tests on over 100 crystals, our DFT code's and VASP's mean charges of an element differed by 0.01 e in the median, and by about 0.3 e at most, in perchlorates, where our DFT code's match a calculation with all the electrons."}, "notes": ["A Bader charge is not an oxidation state: in a salt it's usually smaller, and in an alloy it also counts how the atoms share the space.", "Our own script averages the atoms' charges, and gives any maximum of the density on a bond between two like atoms of a non-metal or metalloid to those atoms.", "Electrons between the atoms, as in an electride, count as an atom's unless the density has a maximum there.", "The values leave out spin–orbit coupling."], "values": {"mean_charges_e": {"Ta": 1.07, "Nb": 1.04, "Rh": -1.06}, "mean_basin_volumes_Å3": {"Ta": 14.0, "Nb": 13.4, "Rh": 17.5}}, "structure": {"cell": {"a": 4.034, "c": 3.838}, "sites": [["Ta", "1a", 0, 0, 0], ["Nb", "1c", 0.5, 0.5, 0], ["Rh", "2e", 0, 0.5, 0.5]], "relaxed_in": "r²SCAN", "starting_structure": "a calculated one from the Alexandria database"}, "ground_state": {"method": "r²SCAN", "program": "our DFT code", "energy_above_hull_meV_per_atom": 33, "magnetic_order": "none"}, "run_times": {"this_property": ["Our DFT code, r²SCAN single point with Bader charges (4 atoms, 3,380 k-points): 15 s on 4 vCPUs (AMD EPYC)."]}}